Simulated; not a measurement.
{"material": "amorphous SiO₂/largely crystalline HfO₂ with an oxide layer of 50% Be and 50% P, at 3.6×10¹⁴ cations/cm²", "family": "thinner and thicker dipole layers between amorphous silica and largely crystalline hafnia", "design": {"dopant": "P", "codopant": "Be", "share": 50, "cations": 4}, "added_cations_1e14_per_cm2": {"Be": 1.81, "P": 1.81}, "method": "Learned potentials made this structure. NEP89 quenched the two films, and PET-MAD relaxed them, and then, with every mass set to 25 u, melted the middle of the stack at 5000 K, held it at 3200 K for 4.5 ps, cooled it to 1400 K in 9 ps and then to 100 K, and relaxed it. r²SCAN at 500 eV (PAW, Γ point, dipole correction) then relaxed it for up to 12 steps, towards 0.12 eV/Å. Atoms tagged 0 stayed where the potentials put them, and those tagged 2 moved as one body. The undoped stacks' and crystalline oxides' values were calculated beforehand in the DFT code, with the same PAW files. A threshold shift is the vacuum step of a blank, which is the same stack with a layer of HfO₂, less this stack's. In trials with P alone, at eight cations a cell, no chain of bonds joined the silica to the hafnia in 3 of 16 cells. The shift of such a cell is that of two separate faces with the oxide between them, and not of a bonded gate stack. The blank's layer has as many cations as this one. What HSE06 adds to the blank is taken from a blank with eight. No cell was tested for whether bonds still join the silica to the hafnia.", "check_against_measurements": "At this dose the method failed its check. With La, Al and Y, mean shifts from the blank were 0.165 V off, where predicting no shift gives 0.166, though the three came out in the measured order. From the stack with no layer, which wasn't the check's zero, they were 0.05 V off. The measured values were interpolated or scaled from other doses, and the other elements and quantities are unchecked at this one. No measured shift was compared for Be. No measured shift was compared for P.", "limits": "There is no silicon channel, gate metal or fixed charge, and the layer was put at the interface by hand. The potentials have no explicit long-range electrostatics. PET-MAD's energies favour large dipoles more than r²SCAN's do, so it probably exaggerates differences between layers. The slab's free faces can set its gap. The melt's height is fixed by an assumed volume for each oxide, which the added thickness mostly repeats.", "note": "This is one small glass. Its step scatters from glass to glass by 0.6 to 1.2 V, depending on the layer, so only the mean of many is a prediction. A state's shares are as the DFT code divides it among the atoms, and another division would give other shares.", "zero_of_the_shifts": "The blank only adds HfO₂ to HfO₂, which should shift nothing, yet its vacuum step lies 0.21 ± 0.05 V from that of the stack with no layer, for an unknown cause. So the zero of these shifts is unsure by about that much, and those from the blank were mostly more negative than the measured ones. This layer's mean shift is negative from the blank and positive from the stack with no layer, so the calculation doesn't show which way it moves a threshold.", "threshold_shift_of_all_cells_V": {"mean": -0.17, "standard_error": 0.089, "cells": 127, "mean_from_the_stack_with_no_layer": 0.041}, "r2SCAN": {"vacuum_step_hafnia_less_silica_eV": -2.509, "slab_gap_eV": 3.865, "highest_filled_state_shares": {"O": 0.94, "Si": 0.0, "Hf": 0.01, "P": 0.05, "Be": 0.0}, "lowest_empty_state_shares": {"O": 0.39, "Si": 0.0, "Hf": 0.61, "P": 0.0, "Be": 0.0}, "threshold_shift_V": 0.807, "largest_force_left_eV_per_angstrom": 0.288, "dopants": {"Be": {"effective_coordination_number": 3.5, "oxygen_bond_angstrom": 1.62, "share_of_its_oxygens_on_Si": 0.0, "share_of_its_oxygens_on_Hf": 1.0}, "P": {"effective_coordination_number": 3.79, "oxygen_bond_angstrom": 1.54, "share_of_its_oxygens_on_Si": 0.0, "share_of_its_oxygens_on_Hf": 0.75}}, "Si_O_Si_bridges": 48, "oxygens_on_one_Si": 0, "O_O_bonds": 0}, "structure_from_the_learned_potentials": {"cell_angstrom": [10.5, 10.5, 28.0], "elements": "O Si Si O O Si Si O O Si O O Si O O O O O Si O O O O O O O O O Si O O Si O O O Si Si O O O Si O O O Si O O Si O O Si Si Si O Si O O O O Si O O Si Si Si O Si Si O O O O O O Hf O Hf Hf O O O O Hf Hf O Hf O O O O O O Hf Hf O O Hf Hf O O Hf O O Hf Hf O O O O Hf Hf O O Hf O O Hf O O O O O Hf O O Hf O Hf O Hf O O O O Hf O O O Hf O O O O Hf P O P O O O O Be O Be O", "tags": "01110100000101101000111101010101000000001111011110100011100101011101100111221122212122111222121122112212222111121121112212121211122222121122112111111111111", "positions_angstrom": [[0.079, 10.281, 7.759], [7.538, 2.667, 11.627], [7.081, 5.52, 10.967], [1.246, 3.6, 9.906], [1.404, 2.57, 7.555], [6.519, 3.219, 9.154], [5.028, 10.358, 7.123], [2.867, 2.865, 5.445], [10.083, 4.404, 7.778], [9.795, 4.608, 6.167], [2.537, 8.238, 8.527], [7.617, 2.395, 10.023], [1.362, 2.436, 5.933], [9.011, 8.63, 11.809], [4.505, 0.372, 11.042], [9.0, 10.304, 5.6], [7.848, 6.844, 10.398], [5.268, 10.115, 8.702], [1.043, 3.939, 8.355], [8.203, 4.44, 5.816], [8.677, 9.132, 9.242], [5.7, 6.064, 11.625], [0.736, 2.293, 12.032], [0.7, 8.887, 10.276], [4.459, 1.349, 6.819], [0.26, 10.322, 12.403], [0.972, 0.906, 5.543], [4.546, 8.173, 10.336], [0.024, 10.211, 6.121], [1.582, 4.8, 12.211], [4.045, 9.175, 6.59], [4.693, 1.998, 11.103], [6.815, 3.069, 7.599], [0.403, 8.743, 5.6], [2.076, 5.134, 7.96], [9.358, 0.05, 8.811], [3.682, 5.298, 8.182], [0.218, 3.483, 5.406], [10.279, 6.094, 5.717], [7.656, 1.917, 5.48], [4.402, 6.661, 10.899], [7.856, 6.365, 13.284], [9.16, 6.799, 15.44], [3.293, 2.753, 11.521], [0.621, 7.326, 6.34], [3.954, 5.576, 9.752], [5.985, 2.33, 12.078], [5.229, 9.638, 10.25], [6.703, 9.36, 10.847], [2.228, 7.192, 6.129], [0.099, 8.816, 11.805], [4.264, 2.882, 6.291], [7.805, 0.562, 6.345], [8.265, 0.832, 7.89], [10.127, 1.166, 11.7], [5.097, 2.566, 9.631], [6.637, 4.777, 9.56], [6.435, 10.212, 6.341], [4.238, 3.925, 7.548], [1.672, 6.363, 11.714], [4.31, 6.599, 7.428], [0.787, 7.495, 12.511], [3.308, 7.849, 7.138], [1.773, 3.352, 11.418], [1.14, 7.763, 9.196], [9.901, 0.872, 10.104], [7.058, 3.302, 6.028], [8.01, 8.451, 10.568], [1.239, 6.44, 10.151], [5.545, 3.432, 5.411], [0.199, 7.421, 7.925], [8.702, 1.74, 12.29], [9.763, 7.011, 18.778], [6.145, 8.794, 14.344], [4.244, 3.778, 21.068], [0.362, 3.781, 22.542], [5.934, 9.044, 18.464], [3.096, 7.612, 16.815], [5.659, 5.533, 20.585], [3.13, 5.528, 20.78], [2.804, 0.277, 22.59], [6.98, 0.331, 18.828], [6.908, 2.027, 22.168], [0.927, 5.636, 18.514], [8.381, 5.528, 20.78], [6.908, 9.027, 22.168], [1.84, 0.652, 18.662], [2.522, 9.518, 17.165], [7.784, 4.278, 11.794], [8.053, 7.276, 22.592], [5.613, 3.781, 22.54], [5.657, 2.031, 20.583], [3.469, 3.818, 16.94], [1.659, 9.026, 22.17], [9.768, 0.378, 19.003], [5.267, 4.766, 16.648], [1.658, 5.527, 22.17], [4.245, 7.278, 21.069], [9.882, 9.216, 17.103], [9.966, 5.011, 13.975], [1.658, 2.027, 22.168], [0.363, 0.281, 22.541], [4.0, 1.815, 17.197], [9.496, 3.778, 21.068], [9.495, 7.28, 21.068], [0.362, 7.282, 22.544], [0.408, 2.032, 20.584], [9.663, 3.742, 18.92], [0.025, 4.939, 16.774], [8.531, 7.54, 17.222], [5.792, 5.714, 18.502], [3.131, 9.027, 20.78], [1.645, 7.158, 15.529], [8.772, 3.745, 17.031], [8.054, 0.277, 22.591], [1.897, 3.611, 18.409], [8.496, 0.399, 17.468], [4.825, 3.797, 18.936], [2.803, 7.275, 22.593], [3.13, 2.03, 20.779], [7.061, 7.399, 18.743], [8.38, 9.029, 20.78], [1.093, 5.369, 15.114], [2.804, 3.777, 22.594], [1.734, 7.504, 18.554], [9.494, 0.279, 21.067], [4.461, 0.135, 18.907], [5.616, 1.884, 18.458], [7.438, 9.259, 16.99], [4.244, 0.279, 21.067], [5.612, 0.282, 22.541], [0.409, 5.532, 20.586], [8.38, 2.029, 20.778], [5.612, 7.281, 22.544], [0.873, 9.305, 18.428], [0.409, 9.031, 20.584], [9.878, 1.95, 16.875], [2.728, 5.646, 17.419], [6.909, 5.527, 22.17], [5.659, 9.031, 20.585], [4.517, 7.298, 18.793], [7.58, 5.223, 17.642], [8.054, 3.777, 22.592], [0.582, 2.158, 18.541], [8.667, 5.781, 14.35], [4.298, 7.092, 15.152], [5.562, 7.943, 15.369], [7.855, 4.651, 15.221], [2.435, 3.938, 15.285], [7.301, 2.276, 17.27], [4.974, 8.764, 16.657], [3.203, 0.371, 17.838], [6.588, 6.916, 16.07], [6.61, 5.313, 16.036], [3.207, 6.755, 11.973]]}, "structure_after_r2SCAN": {"cell_angstrom": [10.5, 10.5, 28.0], "elements": "O Si Si O O Si Si O O Si O O Si O O O O O Si O O O O O O O O O Si O O Si O O O Si Si O O O Si O O O Si O O Si O O Si Si Si O Si O O O O Si O O Si Si Si O Si Si O O O O O O Hf O Hf Hf O O O O Hf Hf O Hf O O O O O O Hf Hf O O Hf Hf O O Hf O O Hf Hf O O O O Hf Hf O O Hf O O Hf O O O O O Hf O O Hf O Hf O Hf O O O O Hf O O O Hf O O O O Hf P O P O O O O Be O Be O", "tags": "01110100000101101000111101010101000000001111011110100011100101011101100111221122212122111222121122112212222111121121112212121211122222121122112111111111111", "positions_angstrom": [[0.079, 10.281, 7.759], [7.513, 2.695, 11.635], [7.024, 5.581, 11.046], [1.216, 3.569, 9.898], [1.404, 2.57, 7.555], [6.518, 3.247, 9.159], [5.028, 10.358, 7.123], [2.867, 2.865, 5.445], [10.083, 4.404, 7.778], [9.795, 4.608, 6.167], [2.537, 8.238, 8.527], [7.62, 2.426, 10.038], [1.362, 2.436, 5.933], [9.031, 8.538, 11.747], [4.488, 0.378, 11.038], [9.0, 10.304, 5.6], [7.688, 6.888, 10.29], [5.268, 10.115, 8.702], [1.043, 3.939, 8.355], [8.203, 4.44, 5.816], [8.712, 9.116, 9.223], [5.557, 5.975, 11.636], [0.725, 2.26, 12.036], [0.778, 8.878, 10.336], [4.459, 1.349, 6.819], [0.182, 10.302, 12.454], [0.972, 0.906, 5.543], [4.577, 8.185, 10.348], [0.024, 10.211, 6.121], [1.522, 4.777, 12.157], [4.045, 9.175, 6.59], [4.681, 2.002, 11.091], [6.815, 3.069, 7.599], [0.403, 8.743, 5.6], [2.076, 5.134, 7.96], [9.358, 0.05, 8.811], [3.682, 5.298, 8.182], [0.218, 3.483, 5.406], [10.279, 6.094, 5.717], [7.656, 1.917, 5.48], [4.352, 6.678, 10.876], [7.53, 6.639, 12.817], [8.749, 7.436, 14.953], [3.274, 2.75, 11.514], [0.621, 7.326, 6.34], [3.876, 5.597, 9.75], [5.964, 2.334, 12.083], [5.24, 9.661, 10.252], [6.734, 9.434, 10.828], [2.228, 7.192, 6.129], [0.093, 8.813, 11.814], [4.264, 2.882, 6.291], [7.805, 0.562, 6.345], [8.265, 0.832, 7.89], [10.088, 1.161, 11.719], [5.1, 2.566, 9.626], [6.609, 4.784, 9.62], [6.435, 10.212, 6.341], [4.238, 3.925, 7.548], [1.634, 6.315, 11.668], [4.31, 6.599, 7.428], [0.764, 7.443, 12.608], [3.308, 7.849, 7.138], [1.749, 3.321, 11.399], [1.137, 7.772, 9.188], [9.882, 0.842, 10.132], [7.058, 3.302, 6.028], [7.983, 8.456, 10.519], [1.136, 6.441, 10.146], [5.545, 3.432, 5.411], [0.199, 7.421, 7.925], [8.674, 1.757, 12.314], [9.461, 7.839, 18.42], [5.628, 9.334, 13.895], [3.94, 4.572, 20.755], [0.058, 4.575, 22.229], [5.636, 9.831, 18.126], [2.801, 8.395, 16.712], [5.355, 6.327, 20.272], [2.826, 6.322, 20.467], [2.5, 1.071, 22.277], [6.663, 1.098, 18.494], [6.604, 2.821, 21.855], [0.638, 6.461, 18.189], [8.077, 6.322, 20.467], [6.604, 9.821, 21.855], [1.5, 1.422, 18.4], [2.205, 10.305, 16.917], [7.737, 4.303, 11.846], [7.749, 8.071, 22.279], [5.309, 4.575, 22.227], [5.353, 2.825, 20.27], [3.089, 4.629, 16.655], [1.355, 9.82, 21.857], [9.428, 1.136, 18.68], [4.919, 5.465, 16.344], [1.354, 6.321, 21.858], [3.941, 8.072, 20.756], [9.538, 9.97, 16.767], [9.569, 5.434, 13.798], [1.354, 2.821, 21.855], [0.059, 1.075, 22.228], [3.617, 2.621, 16.922], [9.192, 4.572, 20.755], [9.191, 8.074, 20.755], [0.058, 8.077, 22.231], [0.104, 2.826, 20.272], [9.31, 4.482, 18.632], [-0.36, 5.75, 16.498], [8.209, 8.287, 16.846], [5.438, 6.482, 18.173], [2.827, 9.821, 20.467], [1.104, 7.93, 15.736], [8.45, 4.509, 16.761], [7.75, 1.071, 22.278], [1.507, 4.395, 18.056], [8.162, 1.164, 17.13], [4.508, 4.571, 18.646], [2.499, 8.069, 22.28], [2.826, 2.824, 20.466], [6.762, 8.183, 18.366], [8.076, 9.823, 20.467], [0.63, 6.322, 14.771], [2.5, 4.571, 22.281], [1.461, 8.318, 18.432], [9.19, 1.073, 20.754], [4.146, 0.918, 18.588], [5.28, 2.678, 18.127], [7.113, 10.012, 16.621], [3.94, 1.073, 20.754], [5.308, 1.076, 22.228], [0.106, 6.327, 20.273], [8.077, 2.823, 20.465], [5.308, 8.075, 22.23], [0.524, 10.06, 18.115], [0.105, 9.825, 20.271], [9.539, 2.721, 16.572], [2.603, 6.434, 17.418], [6.605, 6.321, 21.857], [5.355, 9.825, 20.272], [4.237, 8.152, 18.502], [7.23, 5.973, 17.378], [7.75, 4.571, 22.28], [0.241, 2.914, 18.231], [8.281, 6.247, 14.022], [3.813, 7.777, 14.964], [5.11, 8.614, 15.046], [7.405, 5.293, 14.962], [2.013, 4.991, 15.067], [6.962, 3.048, 16.98], [4.653, 9.53, 16.308], [2.861, 1.168, 17.576], [6.181, 7.62, 15.74], [6.203, 6.024, 15.716], [3.125, 6.81, 11.921]]}, "run_times": ["melt and quench of 2 cells with the learned potential PET-MAD, 64 runs (155 atoms): 3,953 to 5,178 s each on 4 vCPUs (AMD EPYC).", "r²SCAN relaxation, 128 runs (155 atoms): 99 to 904 s each on 16 vCPUs (AMD EPYC, Intel Xeon).", "HSE06 single point, 3 runs (155 atoms): 358 to 512 s each on 16 vCPUs (AMD EPYC)."]}